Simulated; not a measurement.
{"property": "formation energy and charge levels of a defect in a 2D semiconductor or insulator", "host": "monolayer MoSe₂ (2H)", "formula": "MoSe2", "defect": "an adatom of Mo", "symbol": "Mo_ad", "series": ["Adatoms on monolayer MoSe₂, with what is put in changing", "Monolayers with Mo as an adatom, with the host changing"], "method": "Plane-wave PAW DFT in our DFT code, on a free-standing monolayer that repeats only in its plane, with no symmetry and no vibrations. r²SCAN+rVV10 made 133 rough relaxations in a cell of 48 sites at one k-point, from different sites, remade bonds, random moves and net spins, and from the lowest neutral shapes among 120 relaxations in the learned potential PET-MAD and in another. r²SCAN+rVV10 relaxed the lowest few at each charge in the main cell of 108 sites at Γ, and HSE06, which has no dispersion here, relaxed the lowest few of those, and each charge's shape at the next. r²SCAN+rVV10 also tried HSE06's lowest. rev-vdW-DF2 relaxed only r²SCAN+rVV10's lowest, or failing that HSE06's. Each of these three functionals has its own lattice, which is held. Forces were brought under 0.025 eV/Å. The charges from −2 to +2 were tried. The screened hybrid is a single point on HSE06's structure. It is r²SCAN with a share of exact exchange that follows the sheet's calculated screening, from 6% at short range to 100% at long range. Spin–orbit coupling is only in the values that name it, which are single points with any moment along the normal. Each listed charge's lowest state in the main cell was tested by our DFT code's search for lower electronic states. A charged cell is corrected to a lone defect by our own form of the dielectric-slab correction (after Komsa and others, Phys. Rev. X 4, 031044), with r²SCAN+rVV10's static polarisabilities and the far atoms' potentials.", "lab_check_and_known_error": "This kind missed its lab check for levels, sites and ionisation energies, and passed it for the type of doping. The levels were measured by tunnelling in Mo and W dichalcogenides on substrates, while these sheets are free, and are themselves uncertain by 0.1 to 0.35 eV. With spin–orbit shifts added, HSE06's one-electron levels missed 21 measured depths by 0.30 eV on average (14% of the gap, against a mark of 10%), mostly by being shallower, and ordered 87% of clearly different pairs rightly. Its charge transition levels missed 12 by 0.29 eV (15%), the screened hybrid's by 0.27 (14%), and both ordered only 55% rightly. HSE06 had the measured type of doping in 24 of 26 cases, and the site, shape or spin in 10 of 14, some of them measured on thicker crystals, and two hosts' ionisation energies missed by 3% on average. Before doubtful measurements were set aside those were 25 of 29, 10 of 15 and, for three hosts, 6%. No formation energy was checked against a measurement. In r²SCAN+rVV10, and mostly in Mo and W dichalcogenides, a cell about twice as large moved formation energies and levels by 0.02 eV on average (under 1% of the mean energy or gap), though a shallow carrier's can move by 0.2. In that functional VASP repeated 49 formation energies to 0.02 eV on average (0.7% of their mean size), and 99 levels to under 0.01 eV (0.3% of the gap). In 59 cases from across this kind, a search with three times the starts found an HSE06 state that was over 0.1 eV lower (4% of a typical gap) at 10 of 195 charges, by up to 0.85 eV, though at none in a Mo or W dichalcogenide.", "definitions": "A defect counts as named while its guests stay near their sites and no other atom leaves its own by most of a bond. Other defects of the same atoms, such as swaps, weren't searched in full. Charge transition levels are thermodynamic, between the lowest shapes and spins found at each charge, and include the weakly screened energy of charging a sheet in vacuum. Of the band gaps, only the screened hybrid's and G₀W₀'s have that energy too, so a level just beyond another method's edge (a negative depth) can be inside a free sheet's gap. The screened hybrid's depths can be a few tenths of an eV too large, as its gap is mostly wider than G₀W₀'s and lacks spin–orbit coupling. A substrate or a dielectric would narrow the gap, and make donors and acceptors shallower. A carrier spreads over the cell if its mean weight on the outer half of the atoms is over 60% of that on all. A charge that is only such a carrier isn't counted, and a method that doesn't hold a charge has no value for its levels. A defect that is positive at mid-gap acts as a donor, and one that is negative as an acceptor, while a neutral one may still be a deep trap. There two charges are given where a level lies within 0.1 eV, and a neutral defect's spread carrier counts as given up. The screening length is 2π times the in-plane polarisability. One-electron levels are Kohn–Sham eigenvalues above that method's valence band, aligned by the far atoms with no charge correction. They're among the ten bands on either side of the last filled one, less those that spread over the cell. Without spin or spin–orbit coupling each holds two electrons. HSE06's solid reservoirs have r²SCAN+rVV10's cells, which are scaled to its own minimum unless they hold layers, chains or molecules. In a limit that is rich in one of the host's elements, the monolayer sets the other's, and no further compound is considered. A method in which the monolayer is unstable against its elements has no such limits. Heights count from the bent sheet, and nearest atoms are in Å from the defect's middle, with z along the normal. Moments are Hirshfeld's. A small v is a vacancy.", "notes": ["In HSE06 and r²SCAN+rVV10 neutral Mo_ad is metastable, since the same atoms are lower as another defect, which is described at the end. No barrier between them was calculated, and no other neutral value is of that form.", "In r²SCAN+rVV10 the level to the charge +2 lies well inside the valence band, and isn't listed.", "In HSE06 the charge -1 is stable over less than 0.15 eV, which is within the method's error.", "In the screened hybrid the charge -2 is stable over less than 0.15 eV, which is within the method's error."], "host_values": {"lattice_constants_Å": {"HSE06": [3.281], "r²SCAN+rVV10": [3.304], "rev-vdW-DF2": [3.304]}, "bonds_in_HSE06_Å": {"Mo–Se": [2.51]}, "band_gap_eV": {"HSE06": 1.98, "screened hybrid": 2.44, "r²SCAN+rVV10": 1.57, "rev-vdW-DF2": 1.49, "r²SCAN+rVV10 with spin–orbit coupling": 1.46, "G₀W₀ from r²SCAN, on HSE06's structure": 2.18}, "valence_band_from_the_vacuum_eV": {"HSE06": -5.72, "screened hybrid": -5.99, "r²SCAN+rVV10": -5.58, "rev-vdW-DF2": -5.53, "r²SCAN+rVV10 with spin–orbit coupling": -5.48}, "static_screening_length_in_r²SCAN+rVV10_Å": 49.5, "carriers_trapped_by_the_perfect_sheet": {"about": "In the same cells and methods, the sheet with no defect was searched for a pair of holes or of electrons that traps itself, from joined atoms and broken bonds, and in HSE06 for a single carrier, from a few distortions. A positive depth means that they are lower trapped than in the band, and a negative one that the state is metastable. No barrier to trapping was calculated, and none of this was checked against a measurement.", "states": [{"carriers": "an electron", "structure_in_HSE06": "No bond is made or broken. The largest moment is 0.53 μB, on Mo.", "transition": "(0/-1)", "below_the_conduction_band_eV": {"HSE06": -0.29, "screened hybrid": -0.07}}]}, "formation_energy_eV_per_formula_unit": {"HSE06": -2.31, "r²SCAN+rVV10": -2.05, "rev-vdW-DF2": -1.85}}, "formation_energy_when_neutral_eV": {"caution": "Some of these results are doubtful; see the notes after them.", "from bcc Mo": {"HSE06": 4.74, "r²SCAN+rVV10": 5.02, "rev-vdW-DF2": 5.61}, "Mo-rich": {"HSE06": 4.74, "r²SCAN+rVV10": 5.02, "rev-vdW-DF2": 5.61}, "Se-rich": {"HSE06": 7.05, "r²SCAN+rVV10": 7.06, "rev-vdW-DF2": 7.46}, "notes_on_the_results": {"caution": ["At the charge 0 the same atoms were 1.2 eV lower as another defect, in HSE06, which isn't counted."]}}, "energy_released_as_the_free_neutral_atom_joins_the_sheet_eV": {"HSE06": 0.53, "r²SCAN+rVV10": 0.97, "rev-vdW-DF2": 1.15}, "charge_with_the_Fermi_level_at_mid_gap": {"HSE06": "+1", "screened hybrid": "+1 or 0", "r²SCAN+rVV10": "+1 or 0", "rev-vdW-DF2": "+1 or -1"}, "charges_stable_within_the_gap": {"HSE06": [1, 0, -1], "screened hybrid": [1, 0, -1, -2]}, "charge_transition_levels": [{"transition": "(+1/0)", "caution": "Some of these results are doubtful; see the notes after them.", "from_the_vacuum_eV": {"HSE06": -4.59, "screened hybrid": -4.74, "r²SCAN+rVV10": -4.77, "rev-vdW-DF2": -4.74, "r²SCAN+rVV10 with spin–orbit coupling": -4.76}, "above_the_valence_band_eV": {"HSE06": 1.13, "screened hybrid": 1.24, "r²SCAN+rVV10": 0.81, "rev-vdW-DF2": 0.8, "r²SCAN+rVV10 with spin–orbit coupling": 0.72}, "below_the_conduction_band_eV": {"HSE06": 0.85, "screened hybrid": 1.19, "r²SCAN+rVV10": 0.76, "rev-vdW-DF2": 0.7, "r²SCAN+rVV10 with spin–orbit coupling": 0.74}, "notes_on_the_results": {"caution": ["At the charge 0 the same atoms were 1.2 eV lower as another defect, in HSE06, which isn't counted."]}}, {"transition": "(0/-1)", "caution": "Some of these results are doubtful; see the notes after them.", "from_the_vacuum_eV": {"HSE06": -3.82, "screened hybrid": -3.82, "r²SCAN+rVV10": -4.2, "rev-vdW-DF2": -4.96, "r²SCAN+rVV10 with spin–orbit coupling": -4.21}, "above_the_valence_band_eV": {"HSE06": 1.9, "screened hybrid": 2.17, "r²SCAN+rVV10": 1.38, "rev-vdW-DF2": 0.58, "r²SCAN+rVV10 with spin–orbit coupling": 1.27}, "below_the_conduction_band_eV": {"HSE06": 0.08, "screened hybrid": 0.27, "r²SCAN+rVV10": 0.19, "rev-vdW-DF2": 0.92, "r²SCAN+rVV10 with spin–orbit coupling": 0.19}, "notes_on_the_results": {"caution": ["At the charge 0 the same atoms were 1.2 eV lower as another defect, in HSE06, which isn't counted. At the charge -1 the same atoms were 1.0 eV lower as another defect, in r²SCAN+rVV10's rough search, which isn't counted."]}}, {"transition": "(-1/-2)", "caution": "Some of these results are doubtful; see the notes after them.", "from_the_vacuum_eV": {"HSE06": -3.67, "screened hybrid": -3.59, "r²SCAN+rVV10": -3.65, "rev-vdW-DF2": -3.67, "r²SCAN+rVV10 with spin–orbit coupling": -3.64}, "above_the_valence_band_eV": {"HSE06": 2.06, "screened hybrid": 2.39, "r²SCAN+rVV10": 1.93, "rev-vdW-DF2": 1.87, "r²SCAN+rVV10 with spin–orbit coupling": 1.84}, "below_the_conduction_band_eV": {"HSE06": -0.08, "screened hybrid": 0.04, "r²SCAN+rVV10": -0.36, "rev-vdW-DF2": -0.37, "r²SCAN+rVV10 with spin–orbit coupling": -0.38}, "notes_on_the_results": {"caution": ["In the screened hybrid the perfect sheet's own level for trapped electrons is deeper than this one or within 0.2 eV of it, so in this step the defect holds them little better, if at all. At the charge -1 the same atoms were 1.0 eV lower as another defect, in r²SCAN+rVV10's rough search, which isn't counted. At the charge -2 the same atoms were 2.2 eV lower as another defect, in r²SCAN+rVV10's rough search, though against the neutral state the counted one then gained most of that in the main cell."]}}], "agreement_of_the_methods": "HSE06, r²SCAN+rVV10 and rev-vdW-DF2 agree on the sign of the formation energy from the elements, and span 0.87 eV, or 16% of the largest. HSE06, screened hybrid, r²SCAN+rVV10 and rev-vdW-DF2 agree on its charge at mid-gap, though a level lies close to there. From the vacuum, the 4 functionals' (+1/0) levels span 0.18 eV, or 9% of HSE06's gap. From the vacuum, the 4 functionals' (0/-1) levels span 1.14 eV, or 58% of HSE06's gap. From the vacuum, the 4 functionals' (-1/-2) levels span 0.08 eV, or 4% of HSE06's gap.", "states": [{"charge": 1, "method": "HSE06", "net_spin_μB": 5, "structure": "One Mo lies 1.80 Å beyond the sheet's outer plane of atoms, in line with a site of Mo along the normal, with 3 Se at 2.66 Å and 1 Mo at 3.41 Å.", "largest_moments_μB": ["Mo 4.28", "Mo 0.10", "Se 0.09", "Se 0.09", "Se 0.09", "Mo 0.05", "Mo 0.05"], "Bader_charges_e": ["Mo +0.77"], "one_electron_levels_in_the_gap_eV": {"HSE06": ["0.01 (×2): up, filled, 78% on Mo, 22% on Se", "1.62: up, empty, 74% on Mo, 26% on Se"], "r²SCAN+rVV10 with spin–orbit coupling": ["0.04 (×2): filled", "1.12: empty", "1.38: empty"]}, "charge_correction_eV": 0.86, "nearest_atoms": ["Mo 0.00 0.00 3.49", "Se 0.00 1.97 1.70", "Se 1.71 -0.99 1.70", "Se -1.71 -0.99 1.70", "Mo 0.00 0.00 0.09"], "next_states_found": [{"higher_by_eV": {"HSE06": 0.16}, "net_spin_μB": 5, "structure": "One Mo lies 2.02 Å beyond the sheet's outer plane of atoms, in a hollow, with 3 Se at 2.77 (×2) and 2.79 Å."}]}, {"charge": 0, "method": "HSE06", "net_spin_μB": 6, "structure": "One Mo lies 2.02 Å beyond the sheet's outer plane of atoms, in line with a site of Mo along the normal, with 3 Se at 2.78 Å and 1 Mo at 3.64 Å.", "largest_moments_μB": ["Mo 4.80", "Mo 0.30", "Se 0.09", "Se 0.09", "Se 0.09", "Mo 0.07", "Mo 0.07"], "Bader_charges_e": ["Mo +0.45"], "one_electron_levels_in_the_gap_eV": {"HSE06": ["0.32 (×2): up, filled, 82% on Mo, 18% on Se", "1.36: up, filled, 74% on Mo, 26% on Se"], "r²SCAN+rVV10 with spin–orbit coupling": ["0.15: filled", "0.41 (×2): filled", "1.06: filled"]}, "nearest_atoms": ["Mo 0.00 0.00 3.70", "Se 0.00 1.93 1.70", "Se -1.67 -0.97 1.70", "Se 1.67 -0.97 1.70", "Mo 0.00 0.00 0.05"], "next_states_found": [{"higher_by_eV": {"HSE06": 0.04}, "net_spin_μB": 6, "structure": "One Mo lies 2.22 Å beyond the sheet's outer plane of atoms, in a hollow, with 3 Se at 2.90 Å."}, {"higher_by_eV": {"HSE06": 0.21}, "net_spin_μB": 4, "structure": "One Mo lies 1.58 Å beyond the sheet's outer plane of atoms, in line with a site of Mo along the normal, with 3 Se at 2.55 and 2.58 (×2) Å and 1 Mo at 3.14 Å. Its moments are opposed (a broken-symmetry state), so this isn't a true gap between multiplets."}]}, {"charge": -1, "method": "HSE06", "net_spin_μB": 1, "structure": "One Mo lies 1.44 Å from the sheet's middle plane, in a hollow, with 3 Mo at 2.21 and 2.90 (×2) Å and 4 Se at 2.40 (×2), 2.65 and 2.77 Å. Of the host's atoms, these have drawn apart: Mo–Se from 2.51 to 3.64 Å (×2). The sheet bends by 0.2 Å across the cell.", "largest_moments_μB": ["Mo 0.36", "Mo 0.36", "Mo 0.16", "Mo 0.07", "Mo -0.05", "Mo -0.05"], "Bader_charges_e": ["Mo +0.66"], "one_electron_levels_in_the_gap_eV": {"HSE06": ["0.34: up, filled, 57% on Mo, 43% on Se", "0.42: up, filled, 68% on Mo, 33% on Se", "0.68: up, filled, 68% on Mo, 32% on Se", "1.97: up, empty, 71% on Mo, 29% on Se", "0.45: down, filled, 57% on Mo, 43% on Se", "0.55: down, filled, 67% on Mo, 33% on Se", "1.56: down, empty, 70% on Mo, 30% on Se"], "r²SCAN+rVV10 with spin–orbit coupling": ["0.30: filled", "0.43 (×2): filled", "0.55: filled", "0.71: filled", "1.12: empty", "1.45: empty"]}, "charge_correction_eV": 0.72, "nearest_atoms": ["Mo 0.00 0.00 1.49", "Mo 0.00 1.20 -0.36", "Se 2.30 -0.09 2.14", "Se -2.30 -0.09 2.14", "Se 0.00 -2.63 1.86", "Se 0.00 2.76 1.58", "Mo 1.90 -1.83 0.29", "Mo -1.90 -1.83 0.28", "Se 1.77 -0.02 -1.55", "Se -1.78 -0.02 -1.55", "Se 0.00 -2.59 -1.31", "Mo 3.40 1.01 0.08", "Mo -3.40 1.01 0.07"], "next_states_found": [{"higher_by_eV": {"HSE06": 0.28}, "net_spin_μB": 3, "structure": "One Mo lies 0.09 Å beyond the sheet's outer plane of atoms, in a hollow, with 3 Mo at 2.28 and 3.05 (×2) Å and 4 Se at 2.37 (×2), 2.67 and 2.77 Å. Of the host's atoms, these have drawn apart: Mo–Se from 2.51 to 3.58 Å and Mo–Se from 2.51 to 3.59 Å."}]}, {"charge": -2, "method": "HSE06", "net_spin_μB": 0, "structure": "One Mo lies 1.18 Å from the sheet's middle plane, in a hollow, with 3 Mo at 2.16 and 2.81 (×2) Å and 6 Se at 2.41 (×2), 2.70, 2.97 and 3.25 (×2) Å. Of the host's atoms, these have drawn apart: Mo–Se from 2.51 to 3.67 Å (×2). The sheet bends by 0.2 Å across the cell.", "Bader_charges_e": ["Mo +0.74"], "one_electron_levels_in_the_gap_eV": {"HSE06": ["0.04: filled, 64% on Mo, 36% on Se", "0.13: filled, 69% on Mo, 31% on Se", "0.21: filled, 68% on Mo, 32% on Se", "0.47 (×2): filled, 62% on Mo, 38% on Se", "0.80: filled, 67% on Mo, 33% on Se"], "r²SCAN+rVV10 with spin–orbit coupling": ["0.01 (×2): filled", "0.09 (×2): filled", "0.19 (×2): filled", "0.47 (×2): filled", "0.51 (×2): filled", "0.76 (×2): filled"]}, "charge_correction_eV": 2.91, "nearest_atoms": ["Mo 0.00 0.00 1.23", "Mo 0.00 1.41 -0.40", "Se 2.23 -0.03 2.13", "Se -2.23 -0.03 2.13", "Se 0.00 -2.63 1.85", "Mo 1.90 -1.83 0.29", "Mo -1.90 -1.83 0.29", "Se 0.00 2.95 1.54", "Se 1.74 0.03 -1.50", "Se -1.74 0.03 -1.50", "Se 0.00 -2.57 -1.31", "Mo 3.38 1.07 0.09", "Mo -3.38 1.07 0.09"], "next_states_found": [{"higher_by_eV": {"HSE06": 1.26}, "net_spin_μB": 2, "structure": "One Mo lies 1.24 Å beyond the sheet's outer plane of atoms, in line with a site of Mo along the normal, with 3 Se at 2.35 Å and 1 Mo at 2.77 Å."}]}], "lowest_neutral_shapes_of_the_search": [{"method": "r²SCAN+rVV10, roughly, in the small cell", "above_the_lowest_eV": 0.0, "net_spin_μB": 6, "structure": "One Mo lies 1.89 Å beyond the sheet's outer plane of atoms, in line with a site of Mo along the normal, with 3 Se at 2.70 Å and 1 Mo at 3.51 Å."}, {"method": "r²SCAN+rVV10, roughly, in the small cell", "above_the_lowest_eV": 0.08, "net_spin_μB": 6, "structure": "One Mo lies 2.10 Å beyond the sheet's outer plane of atoms, in a hollow, with 3 Se at 2.81 (×2) and 2.84 Å."}, {"method": "r²SCAN+rVV10, roughly, in the small cell", "above_the_lowest_eV": 0.2, "net_spin_μB": 0, "structure": "One Mo lies 1.56 Å from the sheet's middle plane, in a hollow, with 3 Mo at 2.29, 2.91 and 2.94 Å and 4 Se at 2.38 (×2), 2.64 and 2.66 Å. Of the host's atoms, these have drawn apart: Mo–Se from 2.53 to 3.65 Å and Mo–Se from 2.53 to 3.68 Å."}, {"method": "r²SCAN+rVV10, roughly, in the small cell", "above_the_lowest_eV": 0.21, "net_spin_μB": 4, "structure": "One Mo lies 1.35 Å beyond the sheet's outer plane of atoms, in line with a site of Mo along the normal, with 3 Se at 2.41 and 2.48 (×2) Å and 1 Mo at 2.93 Å."}], "the_same_neutral_atoms_as_another_defect": {"lower_by_eV": {"HSE06": 1.18, "r²SCAN+rVV10": 1.49}, "method": "HSE06", "net_spin_μB": 0, "structure": "One Se lies 2.11 Å outwards and 0.39 Å sideways from a site of Se, with 1 Mo at 2.25 Å. From it, that site's other neighbours are 3 Mo at 3.95 and 4.44 (×2) Å. One Mo lies 0.17 Å outwards and 0.75 Å sideways from a site of Se, with 3 Se at 2.25 and 2.59 (×2) Å and 4 Mo at 2.58 (×2), 3.05 and 3.51 Å."}, "run_times": ["r²SCAN+rVV10 single point in our DFT code (48 atoms): 16 s on 4 vCPUs (AMD EPYC).", "r²SCAN+rVV10 rough relaxations of the search, up to eight in turn, in our DFT code, 22 runs (49 atoms): 73 to 11,937 s each on 4 vCPUs (AMD EPYC, Intel Xeon).", "relaxations with a learned potential, and not DFT (49 atoms): 7 s on one shared H100.", "relaxations with the learned potential PET-MAD, and not DFT (49 atoms): 130 s on 16 vCPUs (AMD EPYC).", "r²SCAN+rVV10 single point in our DFT code, 6 runs (108 to 109 atoms): 37 to 113 s each on 16 vCPUs (AMD EPYC, Intel Xeon).", "r²SCAN+rVV10 relaxation in our DFT code, 20 runs (109 atoms): 60 to 571 s each on 16 vCPUs (AMD EPYC, Intel Xeon, Intel Xeon 6975P-C).", "HSE06 single point in our DFT code (108 atoms): 18 s on one H200.", "HSE06 relaxation in our DFT code, 14 runs (109 atoms): 158 to 2,200 s each on 16 vCPUs (AMD EPYC, Intel Xeon).", "r²SCAN+rVV10 search for a lower electronic state in our DFT code, 6 runs (109 atoms): 223 to 334 s each on 16 vCPUs (AMD EPYC).", "HSE06 search for a lower electronic state in our DFT code (109 atoms): 2,369 s on 16 vCPUs (AMD EPYC).", "HSE06 relaxation in our DFT code, 4 runs (109 atoms): 18 to 22 s each on one H200.", "HSE06 search for a lower electronic state in our DFT code, 3 runs (109 atoms): 42 to 51 s each on one H200.", "screened hybrid single point in our DFT code (108 atoms): 23 s on one H200.", "screened hybrid single point with a search for a lower electronic state in our DFT code, 2 runs (109 atoms): 92 to 121 s each on one H200.", "rev-vdW-DF2 single point in our DFT code (108 atoms): 30 s on 16 vCPUs (AMD EPYC).", "rev-vdW-DF2 relaxation with a search for a lower electronic state in our DFT code, 4 runs (109 atoms): 139 to 178 s each on 16 vCPUs (AMD EPYC, Intel Xeon).", "r²SCAN+rVV10 spin–orbit single point in our DFT code (108 atoms): 14 s on one H200.", "r²SCAN+rVV10 spin–orbit single point with a search for a lower electronic state in our DFT code, 3 runs (109 atoms): 39 to 47 s each on one H200.", "HSE06 search for a lower electronic state in our DFT code, 2 runs (109 atoms): 43 to 61 s each on one H100.", "screened hybrid single point with a search for a lower electronic state in our DFT code, 2 runs (109 atoms): 46 to 115 s each on one H100.", "r²SCAN+rVV10 spin–orbit single point with a search for a lower electronic state in our DFT code (109 atoms): 21 s on one H100."]}